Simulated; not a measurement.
{"formula": "CaInBr3", "space_group": "Cmcm", "property": "refractive index and optical absorption", "method": {"name": "r²SCAN+rVV10 by independent particles, moved to HSE06's gap, without excitons, local fields, phonons or spin–orbit coupling", "program": "dft", "known_error": "In our tests on 54 crystals with direct gaps over 1.2 eV, it missed the refractive index measured below the gap by 3% on average, while Abbe numbers were about a quarter too high, and absorption near the edge was often only half the measured."}, "notes": ["The onsets share the error of HSE06's gap. In our tests on 31 oxides and halides of Zn, Cd, Ga, In, Ge, Sn or Sb, HSE06's gap was nearly always narrower than the measured one, by 0.55 eV on average.", "Coordinates of k are in the reciprocal axes of the conventional cell.", "The remaining notes are on the crystal's structure and ground state.", "The gap of a halide in r²SCAN+rVV10 is typically 25 to 35% too narrow, by our tests."], "structure": {"cell": {"a": 4.223, "b": 13.864, "c": 10.828}, "sites": [["Ca", "4a", 0, 0, 0], ["In", "4c", 0, 0.2601, 0.25], ["Br", "4c", 0, 0.9328, 0.25], ["Br", "8f", 0, 0.3626, 0.5469]], "relaxed_in": "r²SCAN+rVV10", "starting_structure": "a calculated one from the Materials Project"}, "values": {"refractive_index_at_long_wavelengths": 2.03, "electronic_permittivity": 4.12, "refractive_index_at_589_nm": 2.11, "refractive_index_at_589_nm_by_polarisation": {"along a": 2.11, "along b": 2.12, "along c": 2.1}, "birefringence_at_long_wavelengths": 0.015, "birefringence_at_589_nm": 0.018, "abbe_number": 18, "onset_of_direct_absorption_at_1_per_μm_eV": 4.06, "onset_above_band_gap_eV": 0.31, "onset_of_direct_absorption_at_10_per_μm_eV": 4.53, "direct_absorption_at_589_nm_per_μm": 0, "efficiency_of_an_ideal_solar_cell_0.5_μm_thick_by_direct_absorption_percent": 0.0}, "ground_state": {"method": "r²SCAN+rVV10", "program": "dft", "energy_above_hull_meV_per_atom": 0, "magnetic_order": "none"}, "notes_on_the_results": {"notes": ["Every transition is moved up by 0.49 eV, which makes the least direct gap 4.03 eV, as in HSE06. The band gap in HSE06 is 3.75 eV, and without phonons nothing is absorbed between the two.", "The transition across r²SCAN+rVV10's least direct gap, at the zone-boundary point k = (0, 1, 0), is allowed: its Kane energy 2|p|²/m is 1.79 eV, as a mean over polarisations (0.00 along a, 5.4 along b and 0.00 along c).", "Some polarisation reaches 1 per μm at 4.03 eV, and at 4.51 eV all of them do, a spread of 0.49 eV. By axis, it is first reached at 4.51 eV along a, 4.03 eV along b and 4.35 eV along c.", "Up to 11 eV, the mean ε₂, smoothed, has peaks of 5.3 at 4.8 eV, 6.5 at 5.5 eV, 6.8 at 6.2 eV and 3.3 at 9.5 eV.", "The remaining notes are on the crystal's structure and ground state.", "An estimate puts this formula's other structure higher. It rests on a stored DFT result in the DFT code's r²SCAN, shifted by a fit to the scale of the DFT code's r²SCAN+rVV10. Only the shift depends on a structure that a learned potential relaxed."]}, "run_times": {"this_property": ["HSE06 single point with band energies (10 atoms, 24 k-points, bands at 4 k-points): 14 s on 16 vCPUs (AMD EPYC).", "r²SCAN+rVV10 single point with independent-particle optics, 2 runs (10 atoms, 81 k-points): 21 s (1 k-point for the optics, 37 empty bands) and 3.6 min (66 empty bands) on 4 vCPUs (AMD EPYC).", "Together these used 20 vCPU-minutes."]}}